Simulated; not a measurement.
{"material": "amorphous B₀.₉Mg₀.₁O₁.₄₅ on GaN", "family": "amorphous insulators on GaN and silicon carbide", "design": {"channel": "GaN", "host": "B", "guest": "Mg", "share": 0.1, "nitrogen": 0}, "what": "one periodic stack of amorphous B₀.₉Mg₀.₁O₁.₄₅ and GaN(0001), with two interfaces", "formula": "Ga120Mg6B52H18N120O93", "method": "Quenched from the melt with the learned potential PET-MAD, and partly relaxed in r²SCAN with the channel's inner planes held. The barriers use this stack's line-up, HSE06 edges for the channel, and dielectric-dependent PBE0 edges for the vibrating glass. The channel is two mirrored halves, whose backs are capped with hydrogen and face each other across a gap.", "check_against_measurements": {"summary": "Barriers for holes were compared with 18 photoemission values from three groups, mostly of simple oxides on GaN. A change of insulator within one group's values was 0.63 eV off, against 1.03 eV for predicting no change, but among the metal oxides alone it was hardly better than predicting no change. Barriers for electrons failed the same check (1.6 eV off, no better than no change), and oxynitrides, the interface's own dipole and the other properties are unchecked.", "properties": {"barrier for holes": {"bar": "missed, with an error in a change of 0.63 eV, where 0.5 was allowed and predicting no change gives 1.03", "least_change_taken_as_resolved": "0.65 eV"}}, "failed": {"barrier for electrons": "an error in a change of 1.63 eV, against a bar of 0.50 and 1.60 for predicting no change"}}, "known_limit": "Against 12 measured cases on GaN and SiC, ten of this method's conduction edges were within about 0.8 eV, as often high as low. MgO's was about 3 eV too low, and that of an oxide of Al and Ti 1.5 eV too high. So a change in the barrier for electrons between insulators was no better than predicting none.", "caveats": ["By our own rule, a cell is partly crystallised if its cations' strongest Bragg peak is over half a perfect crystal's. Glassy ones have 0.15 to 0.4 of it, and some lie between.", "The hybrid's gaps of these glasses can miss those of real films by about 2 eV either way. Silica's is 9.9 eV against a measured 8.9 (Afanas'ev and Stesmans, 2000), and MgO's barriers on GaN are 2.3 eV for holes and 0.1 for electrons, against a measured 1.2 and 2.8 (Supardan and colleagues, 2019)."], "quench_ps": 13.8, "partly_crystallised": false, "strongest_bragg_peak_of_the_cations": 0.141, "barriers_ev": {"electrons": 5.398, "holes": 0.995}, "r2scan_gap_at_one_k_point_ev": 0.093, "largest_force_left_ev_angstrom": 0.257, "structure_from_learned_potential": {"lattice_angstrom": [[9.567, 5.524, 0.0], [-9.567, 5.524, 0.0], [0.0, 0.0, 52.133]], "sites_fractional": [["Ga", 0.0004, 0.4976, 0.5385], ["Ga", 0.1623, 0.8273, 0.5376], ["Ga", 0.9971, 0.9989, 0.5391], ["Ga", 0.1682, 0.3351, 0.5379], ["Ga", 0.3253, 0.6696, 0.5395], ["Ga", 0.3323, 0.1678, 0.5368], ["Ga", 0.4925, 0.5007, 0.539], ["Ga", 0.6621, 0.8365, 0.5401], ["Ga", 0.4961, 0.9971, 0.5328], ["Ga", 0.6639, 0.3304, 0.5364], ["Ga", 0.8295, 0.6628, 0.5378], ["Ga", 0.8291, 0.166, 0.5386], ["N", 0.1611, 0.663, 0.5247], ["N", 0.3297, 0.9989, 0.5255], ["N", 0.1642, 0.1646, 0.5261], ["N", 0.3323, 0.507, 0.526], ["N", 0.4956, 0.831, 0.5254], ["N", 0.5002, 0.3379, 0.5257], ["N", 0.6624, 0.6682, 0.5275], ["N", 0.8301, 0.9998, 0.5268], ["N", 0.6617, 0.1638, 0.5246], ["N", 0.8324, 0.4972, 0.5258], ["N", 0.9962, 0.8313, 0.5267], ["N", 0.9984, 0.3296, 0.5261], ["Ga", 0.1663, 0.6657, 0.4881], ["Ga", 0.3319, 0.9997, 0.4877], ["Ga", 0.1656, 0.1664, 0.4885], ["Ga", 0.3333, 0.5015, 0.4887], ["Ga", 0.4993, 0.8312, 0.488], ["Ga", 0.5003, 0.3348, 0.4882], ["Ga", 0.6656, 0.667, 0.4891], ["Ga", 0.8328, 0.9999, 0.4891], ["Ga", 0.6673, 0.167, 0.4873], ["Ga", 0.8345, 0.5002, 0.4884], ["Ga", 0.9995, 0.8333, 0.4888], ["Ga", 0.0002, 0.3332, 0.4887], ["N", 0.0, 0.5, 0.4761], ["N", 0.1667, 0.8333, 0.4761], ["N", 0.0, 0.0, 0.4761], ["N", 0.1667, 0.3333, 0.4761], ["N", 0.3333, 0.6667, 0.4761], ["N", 0.3333, 0.1667, 0.4761], ["N", 0.5, 0.5, 0.4761], ["N", 0.6667, 0.8333, 0.4761], ["N", 0.5, 0.0, 0.4761], ["N", 0.6667, 0.3333, 0.4761], ["N", 0.8333, 0.6667, 0.4761], ["N", 0.8333, 0.1667, 0.4761], ["Ga", 0.0, 0.5, 0.4386], ["Ga", 0.1667, 0.8333, 0.4386], ["Ga", 0.0, 0.0, 0.4386], ["Ga", 0.1667, 0.3333, 0.4386], ["Ga", 0.3333, 0.6667, 0.4386], ["Ga", 0.3333, 0.1667, 0.4386], ["Ga", 0.5, 0.5, 0.4386], ["Ga", 0.6667, 0.8333, 0.4386], ["Ga", 0.5, 0.0, 0.4386], ["Ga", 0.6667, 0.3333, 0.4386], ["Ga", 0.8333, 0.6667, 0.4386], ["Ga", 0.8333, 0.1667, 0.4386], ["N", 0.1667, 0.6667, 0.4263], ["N", 0.3333, 1.0, 0.4263], ["N", 0.1667, 0.1667, 0.4263], ["N", 0.3333, 0.5, 0.4263], ["N", 0.5, 0.8333, 0.4263], ["N", 0.5, 0.3333, 0.4263], ["N", 0.6667, 0.6667, 0.4263], ["N", 0.8333, 1.0, 0.4263], ["N", 0.6667, 0.1667, 0.4263], ["N", 0.8333, 0.5, 0.4263], ["N", 0.0, 0.8333, 0.4263], ["N", 1.0, 0.3333, 0.4263], ["Ga", 0.1667, 0.6667, 0.3887], ["Ga", 0.3333, 1.0, 0.3887], ["Ga", 0.1667, 0.1667, 0.3887], ["Ga", 0.3333, 0.5, 0.3887], ["Ga", 0.5, 0.8333, 0.3887], ["Ga", 0.5, 0.3333, 0.3887], ["Ga", 0.6667, 0.6667, 0.3887], ["Ga", 0.8333, 1.0, 0.3887], ["Ga", 0.6667, 0.1667, 0.3887], ["Ga", 0.8333, 0.5, 0.3887], ["Ga", 0.0, 0.8333, 0.3887], ["Ga", 1.0, 0.3333, 0.3887], ["N", 0.0, 0.5, 0.3765], ["N", 0.1667, 0.8333, 0.3765], ["N", 0.0, 0.0, 0.3765], ["N", 0.1667, 0.3333, 0.3765], ["N", 0.3333, 0.6667, 0.3765], ["N", 0.3333, 0.1667, 0.3765], ["N", 0.5, 0.5, 0.3765], ["N", 0.6667, 0.8333, 0.3765], ["N", 0.5, 0.0, 0.3765], ["N", 0.6667, 0.3333, 0.3765], ["N", 0.8333, 0.6667, 0.3765], ["N", 0.8333, 0.1667, 0.3765], ["Ga", 0.0, 0.5, 0.3389], ["Ga", 0.1667, 0.8333, 0.3389], ["Ga", 0.0, 0.0, 0.3389], ["Ga", 0.1667, 0.3333, 0.3389], ["Ga", 0.3333, 0.6667, 0.3389], ["Ga", 0.3333, 0.1667, 0.3389], ["Ga", 0.5, 0.5, 0.3389], ["Ga", 0.6667, 0.8333, 0.3389], ["Ga", 0.5, 0.0, 0.3389], ["Ga", 0.6667, 0.3333, 0.3389], ["Ga", 0.8333, 0.6667, 0.3389], ["Ga", 0.8333, 0.1667, 0.3389], ["N", 0.1667, 0.6667, 0.3266], ["N", 0.3333, 1.0, 0.3266], ["N", 0.1667, 0.1667, 0.3266], ["N", 0.3333, 0.5, 0.3266], ["N", 0.5, 0.8333, 0.3266], ["N", 0.5, 0.3333, 0.3266], ["N", 0.6667, 0.6667, 0.3266], ["N", 0.8333, 1.0, 0.3266], ["N", 0.6667, 0.1667, 0.3266], ["N", 0.8333, 0.5, 0.3266], ["N", 0.0, 0.8333, 0.3266], ["N", 1.0, 0.3333, 0.3266], ["H", 0.3333, 1.0, 0.3071], ["H", 0.1667, 0.1667, 0.3071], ["H", 0.3333, 0.5, 0.3071], ["H", 0.5, 0.8333, 0.3071], ["H", 0.6667, 0.6667, 0.3071], ["H", 0.6667, 0.1667, 0.3071], ["H", 0.8333, 0.5, 0.3071], ["H", 0.0, 0.8333, 0.3071], ["H", 1.0, 0.3333, 0.3071], ["Ga", 0.0024, 0.5003, 0.0012], ["Ga", 0.1723, 0.8297, 0.9958], ["Ga", 0.0039, 0.0032, 0.0006], ["Ga", 0.1643, 0.3371, 0.0026], ["Ga", 0.3364, 0.6724, 0.9999], ["Ga", 0.3326, 0.1696, 0.0074], ["Ga", 0.4967, 0.5048, 0.9999], ["Ga", 0.6705, 0.8371, 0.9995], ["Ga", 0.4757, 0.9753, 0.9994], ["Ga", 0.6668, 0.3297, 0.0053], ["Ga", 0.8366, 0.6725, 0.9987], ["Ga", 0.8301, 0.1666, 0.0003], ["N", 0.1647, 0.6644, 0.0125], ["N", 0.3278, 0.0031, 0.0133], ["N", 0.1682, 0.1726, 0.0135], ["N", 0.3309, 0.4997, 0.0135], ["N", 0.5049, 0.8306, 0.0135], ["N", 0.5026, 0.3379, 0.0116], ["N", 0.6681, 0.668, 0.0114], ["N", 0.8365, 0.0038, 0.012], ["N", 0.6535, 0.1543, 0.0103], ["N", 0.8327, 0.4999, 0.0111], ["N", 0.0055, 0.8368, 0.0113], ["N", 0.9955, 0.3318, 0.0142], ["Ga", 0.1673, 0.6673, 0.0495], ["Ga", 0.3319, 0.9975, 0.0505], ["Ga", 0.1648, 0.1671, 0.0512], ["Ga", 0.3329, 0.5007, 0.0503], ["Ga", 0.5007, 0.8321, 0.0501], ["Ga", 0.5006, 0.3358, 0.0511], ["Ga", 0.6675, 0.6679, 0.0492], ["Ga", 0.8334, 1.0, 0.0496], ["Ga", 0.6648, 0.1626, 0.0498], ["Ga", 0.8356, 0.5025, 0.0501], ["Ga", 0.0022, 0.834, 0.0488], ["Ga", 0.9996, 0.3335, 0.0507], ["N", 0.0, 0.5, 0.0621], ["N", 0.1667, 0.8333, 0.0621], ["N", 0.0, 0.0, 0.0621], ["N", 0.1667, 0.3333, 0.0621], ["N", 0.3333, 0.6667, 0.0621], ["N", 0.3333, 0.1667, 0.0621], ["N", 0.5, 0.5, 0.0621], ["N", 0.6667, 0.8333, 0.0621], ["N", 0.5, 0.0, 0.0621], ["N", 0.6667, 0.3333, 0.0621], ["N", 0.8333, 0.6667, 0.0621], ["N", 0.8333, 0.1667, 0.0621], ["Ga", 0.0, 0.5, 0.0996], ["Ga", 0.1667, 0.8333, 0.0996], ["Ga", 0.0, 0.0, 0.0996], ["Ga", 0.1667, 0.3333, 0.0996], ["Ga", 0.3333, 0.6667, 0.0996], ["Ga", 0.3333, 0.1667, 0.0996], ["Ga", 0.5, 0.5, 0.0996], ["Ga", 0.6667, 0.8333, 0.0996], ["Ga", 0.5, 0.0, 0.0996], ["Ga", 0.6667, 0.3333, 0.0996], ["Ga", 0.8333, 0.6667, 0.0996], ["Ga", 0.8333, 0.1667, 0.0996], ["N", 0.1667, 0.6667, 0.1119], ["N", 0.3333, 1.0, 0.1119], ["N", 0.1667, 0.1667, 0.1119], ["N", 0.3333, 0.5, 0.1119], ["N", 0.5, 0.8333, 0.1119], ["N", 0.5, 0.3333, 0.1119], ["N", 0.6667, 0.6667, 0.1119], ["N", 0.8333, 1.0, 0.1119], ["N", 0.6667, 0.1667, 0.1119], ["N", 0.8333, 0.5, 0.1119], ["N", 0.0, 0.8333, 0.1119], ["N", 1.0, 0.3333, 0.1119], ["Ga", 0.1667, 0.6667, 0.1495], ["Ga", 0.3333, 1.0, 0.1495], ["Ga", 0.1667, 0.1667, 0.1495], ["Ga", 0.3333, 0.5, 0.1495], ["Ga", 0.5, 0.8333, 0.1495], ["Ga", 0.5, 0.3333, 0.1495], ["Ga", 0.6667, 0.6667, 0.1495], ["Ga", 0.8333, 1.0, 0.1495], ["Ga", 0.6667, 0.1667, 0.1495], ["Ga", 0.8333, 0.5, 0.1495], ["Ga", 0.0, 0.8333, 0.1495], ["Ga", 1.0, 0.3333, 0.1495], ["N", 0.0, 0.5, 0.1617], ["N", 0.1667, 0.8333, 0.1617], ["N", 0.0, 0.0, 0.1617], ["N", 0.1667, 0.3333, 0.1617], ["N", 0.3333, 0.6667, 0.1617], ["N", 0.3333, 0.1667, 0.1617], ["N", 0.5, 0.5, 0.1617], ["N", 0.6667, 0.8333, 0.1617], ["N", 0.5, 0.0, 0.1617], ["N", 0.6667, 0.3333, 0.1617], ["N", 0.8333, 0.6667, 0.1617], ["N", 0.8333, 0.1667, 0.1617], ["Ga", 0.0, 0.5, 0.1993], ["Ga", 0.1667, 0.8333, 0.1993], ["Ga", 0.0, 0.0, 0.1993], ["Ga", 0.1667, 0.3333, 0.1993], ["Ga", 0.3333, 0.6667, 0.1993], ["Ga", 0.3333, 0.1667, 0.1993], ["Ga", 0.5, 0.5, 0.1993], ["Ga", 0.6667, 0.8333, 0.1993], ["Ga", 0.5, 0.0, 0.1993], ["Ga", 0.6667, 0.3333, 0.1993], ["Ga", 0.8333, 0.6667, 0.1993], ["Ga", 0.8333, 0.1667, 0.1993], ["N", 0.1667, 0.6667, 0.2116], ["N", 0.3333, 1.0, 0.2116], ["N", 0.1667, 0.1667, 0.2116], ["N", 0.3333, 0.5, 0.2116], ["N", 0.5, 0.8333, 0.2116], ["N", 0.5, 0.3333, 0.2116], ["N", 0.6667, 0.6667, 0.2116], ["N", 0.8333, 1.0, 0.2116], ["N", 0.6667, 0.1667, 0.2116], ["N", 0.8333, 0.5, 0.2116], ["N", 0.0, 0.8333, 0.2116], ["N", 1.0, 0.3333, 0.2116], ["H", 0.3333, 1.0, 0.2311], ["H", 0.1667, 0.1667, 0.2311], ["H", 0.3333, 0.5, 0.2311], ["H", 0.5, 0.8333, 0.2311], ["H", 0.6667, 0.6667, 0.2311], ["H", 0.6667, 0.1667, 0.2311], ["H", 0.8333, 0.5, 0.2311], ["H", 0.0, 0.8333, 0.2311], ["H", 1.0, 0.3333, 0.2311], ["O", 0.4275, 0.9099, 0.8393], ["O", 0.3596, 0.6692, 0.8428], ["O", 0.841, 0.2228, 0.8493], ["O", 0.3673, 0.1957, 0.5711], ["B", 0.262, 0.1288, 0.6657], ["B", 0.9656, 0.9466, 0.875], ["B", 0.0134, 0.0011, 0.643], ["O", 0.4291, 0.7308, 0.7032], ["O", 0.7309, 0.8853, 0.6903], ["O", 0.4166, 0.6412, 0.7635], ["B", 0.772, 0.288, 0.5821], ["B", 0.242, 0.7013, 0.8957], ["O", 0.2063, 0.1463, 0.7776], ["B", 0.9615, 0.7384, 0.9507], ["O", 0.9103, 0.995, 0.7204], ["O", 0.377, 0.2384, 0.6517], ["Mg", 0.1373, 0.3867, 0.6827], ["O", 0.0208, 0.4759, 0.7948], ["B", 0.1813, 0.4122, 0.623], ["B", 0.9187, 0.0422, 0.9156], ["O", 0.4729, 0.8168, 0.6594], ["O", 0.5342, 0.9694, 0.6952], ["B", 0.2345, 0.0475, 0.7663], ["Mg", 0.9116, 0.8475, 0.6964], ["B", 0.0467, 0.1589, 0.9541], ["O", 0.0914, 0.8884, 0.7055], ["O", 0.542, 0.0663, 0.7374], ["B", 0.88, 0.3609, 0.8524], ["O", 0.0102, 0.1597, 0.9296], ["O", 0.3752, 0.0991, 0.7596], ["O", 0.5597, 0.8666, 0.9261], ["O", 0.4671, 0.4831, 0.5756], ["O", 0.0839, 0.7584, 0.9624], ["O", 0.4659, 0.492, 0.9656], ["O", 0.8265, 0.7351, 0.7622], ["B", 0.6579, 0.654, 0.6229], ["O", 0.9082, 0.9307, 0.6618], ["O", 0.9693, 0.7766, 0.9253], ["O", 0.8507, 0.3694, 0.6023], ["O", 0.7995, 0.9421, 0.9265], ["O", 0.2978, 0.5175, 0.7254], ["Mg", 0.3888, 0.4562, 0.65], ["B", 0.4097, 0.0486, 0.7391], ["B", 0.3673, 0.5862, 0.7034], ["B", 0.3641, 0.7856, 0.8522], ["O", 0.7075, 0.0101, 0.7264], ["O", 0.9579, 0.0396, 0.8914], ["B", 0.5552, 0.6822, 0.7622], ["O", 0.9231, 0.8122, 0.882], ["B", 0.4159, 0.1798, 0.6323], ["B", 0.024, 0.1409, 0.7197], ["O", 0.0855, 0.4406, 0.6131], ["O", 0.2352, 0.956, 0.8304], ["B", 0.9917, 0.34, 0.964], ["O", 0.4409, 0.0443, 0.5901], ["O", 0.7145, 0.9493, 0.647], ["O", 0.022, 0.992, 0.8517], ["B", 0.7491, 0.6915, 0.7397], ["B", 0.3694, 0.9635, 0.6116], ["B", 0.5884, 0.0128, 0.7193], ["O", 0.9458, 0.8065, 0.5997], ["B", 0.2415, 0.5903, 0.8277], ["B", 0.2992, 0.5462, 0.7508], ["O", 0.8016, 0.1943, 0.5719], ["O", 0.7447, 0.5968, 0.6154], ["O", 0.1752, 0.4734, 0.7634], ["O", 0.6805, 0.7573, 0.6052], ["B", 0.8325, 0.682, 0.5949], ["O", 0.2357, 0.1797, 0.8366], ["Mg", 0.616, 0.4422, 0.5906], ["B", 0.4185, 0.5704, 0.9542], ["B", 0.6176, 0.832, 0.5972], ["O", 0.5452, 0.8621, 0.6154], ["O", 0.3146, 0.7869, 0.8765], ["O", 0.1044, 0.6099, 0.8985], ["O", 0.8612, 0.9475, 0.7801], ["O", 0.1437, 0.0527, 0.6519], ["B", 0.3752, 0.9934, 0.8343], ["O", 0.2901, 0.8254, 0.6097], ["O", 0.3756, 0.0406, 0.6335], ["O", 0.1766, 0.3654, 0.6468], ["O", 0.1258, 0.5962, 0.8344], ["O", 0.0321, 0.5023, 0.5727], ["O", 0.857, 0.2386, 0.967], ["O", 0.6662, 0.313, 0.5726], ["B", 0.4805, 0.8362, 0.6857], ["B", 0.1077, 0.1693, 0.7668], ["B", 0.5723, 0.8725, 0.6409], ["O", 0.8254, 0.7606, 0.8081], ["B", 0.2626, 0.7782, 0.5837], ["O", 0.04, 0.0507, 0.9666], ["O", 0.6355, 0.7433, 0.7829], ["B", 0.9738, 0.9427, 0.5961], ["O", 0.0698, 0.5095, 0.6934], ["B", 0.0596, 0.5668, 0.7135], ["O", 0.4372, 0.1393, 0.8349], ["O", 0.0387, 0.48, 0.9658], ["B", 0.296, 0.102, 0.8329], ["O", 0.179, 0.8184, 0.5717], ["O", 0.8859, 0.5941, 0.894], ["O", 0.8377, 0.0829, 0.8139], ["O", 0.313, 0.4472, 0.6111], ["O", 0.7875, 0.6141, 0.5721], ["B", 0.9036, 0.172, 0.8336], ["O", 0.5723, 0.6043, 0.6421], ["O", 0.9841, 0.0147, 0.6186], ["O", 0.611, 0.6589, 0.74], ["O", 0.821, 0.6931, 0.7189], ["O", 0.9802, 0.6554, 0.8102], ["B", 0.0973, 0.1273, 0.8421], ["O", 0.4593, 0.6213, 0.9296], ["B", 0.4346, 0.1648, 0.5882], ["O", 0.1363, 0.9172, 0.7634], ["O", 0.9198, 0.4139, 0.8772], ["O", 0.3311, 0.6101, 0.9662], ["O", 0.2107, 0.3566, 0.5717], ["B", 0.9256, 0.7293, 0.9009], ["O", 0.3386, 0.85, 0.9766], ["B", 0.0017, 0.5337, 0.818], ["O", 0.6672, 0.8709, 0.9655], ["O", 0.3254, 0.7102, 0.5737], ["O", 0.041, 0.2099, 0.8396], ["B", 0.9929, 0.4366, 0.5955], ["O", 0.9912, 0.0071, 0.5738], ["O", 0.3153, 0.7178, 0.9189], ["B", 0.9021, 0.7059, 0.809], ["O", 0.3504, 0.5048, 0.6833], ["O", 0.632, 0.8748, 0.5729], ["B", 0.781, 0.9248, 0.6656], ["B", 0.7809, 0.9675, 0.7127], ["O", 0.2474, 0.5212, 0.8068], ["O", 0.8816, 0.4401, 0.8328], ["O", 0.3175, 0.9733, 0.7203], ["B", 0.4495, 0.7377, 0.9238], ["O", 0.0364, 0.209, 0.6985], ["O", 0.8406, 0.6868, 0.964], ["B", 0.6794, 0.8932, 0.9401], ["B", 0.9015, 0.0687, 0.7921], ["B", 0.2249, 0.9863, 0.7052], ["O", 0.0961, 0.2953, 0.9663], ["Mg", 0.2086, 0.684, 0.9516], ["B", 0.3289, 0.4292, 0.585], ["O", 0.0495, 0.6246, 0.7334], ["O", 0.1079, 0.1833, 0.7407], ["Mg", 0.0121, 0.7738, 0.741], ["O", 0.0163, 0.1862, 0.7825], ["B", 0.1442, 0.4868, 0.7883], ["B", 0.7827, 0.7994, 0.7827], ["O", 0.4811, 0.2567, 0.6106], ["O", 0.2836, 0.1081, 0.6899], ["B", 0.9688, 0.5399, 0.888]]}, "structure_after_r2scan": {"lattice_angstrom": [[9.567, 5.524, 0.0], [-9.567, 5.524, 0.0], [0.0, 0.0, 52.133]], "sites_fractional": [["Ga", 0.0019, 0.4974, 0.5389], ["Ga", 0.1644, 0.8266, 0.5379], ["Ga", 0.0009, 0.9992, 0.5403], ["Ga", 0.1678, 0.3331, 0.5377], ["Ga", 0.3254, 0.6662, 0.5377], ["Ga", 0.3336, 0.1663, 0.537], ["Ga", 0.4924, 0.5003, 0.5389], ["Ga", 0.6608, 0.8407, 0.5388], ["Ga", 0.5014, 0.9926, 0.5368], ["Ga", 0.6627, 0.3292, 0.5364], ["Ga", 0.8309, 0.6624, 0.5378], ["Ga", 0.8297, 0.168, 0.539], ["N", 0.1604, 0.6617, 0.5243], ["N", 0.3345, 0.9976, 0.5265], ["N", 0.1654, 0.1632, 0.526], ["N", 0.332, 0.5034, 0.5253], ["N", 0.4935, 0.8279, 0.524], ["N", 0.5003, 0.338, 0.5255], ["N", 0.6633, 0.6703, 0.5279], ["N", 0.8351, 0.0022, 0.5274], ["N", 0.6611, 0.1617, 0.5251], ["N", 0.8326, 0.496, 0.5259], ["N", 0.998, 0.8316, 0.5269], ["N", 0.9994, 0.3298, 0.5259], ["Ga", 0.1659, 0.6656, 0.488], ["Ga", 0.3336, 0.9994, 0.4886], ["Ga", 0.1658, 0.1661, 0.4887], ["Ga", 0.3333, 0.501, 0.4884], ["Ga", 0.4989, 0.8322, 0.4876], ["Ga", 0.5003, 0.3347, 0.4883], ["Ga", 0.6655, 0.6673, 0.4893], ["Ga", 0.8343, 0.0008, 0.4894], ["Ga", 0.6662, 0.1657, 0.488], ["Ga", 0.8345, 0.4998, 0.4886], ["Ga", 0.9999, 0.8336, 0.489], ["Ga", 0.0002, 0.3333, 0.4888], ["N", 0.0, 0.5, 0.4761], ["N", 0.1667, 0.8333, 0.4761], ["N", 0.0, 0.0, 0.4761], ["N", 0.1667, 0.3333, 0.4761], ["N", 0.3333, 0.6667, 0.4761], ["N", 0.3333, 0.1667, 0.4761], ["N", 0.5, 0.5, 0.4761], ["N", 0.6667, 0.8333, 0.4761], ["N", 0.5, 0.0, 0.4761], ["N", 0.6667, 0.3333, 0.4761], ["N", 0.8333, 0.6667, 0.4761], ["N", 0.8333, 0.1667, 0.4761], ["Ga", 0.0, 0.5, 0.4386], ["Ga", 0.1667, 0.8333, 0.4386], ["Ga", 0.0, 0.0, 0.4386], ["Ga", 0.1667, 0.3333, 0.4386], ["Ga", 0.3333, 0.6667, 0.4386], ["Ga", 0.3333, 0.1667, 0.4386], ["Ga", 0.5, 0.5, 0.4386], ["Ga", 0.6667, 0.8333, 0.4386], ["Ga", 0.5, 0.0, 0.4386], ["Ga", 0.6667, 0.3333, 0.4386], ["Ga", 0.8333, 0.6667, 0.4386], ["Ga", 0.8333, 0.1667, 0.4386], ["N", 0.1667, 0.6667, 0.4263], ["N", 0.3333, 1.0, 0.4263], ["N", 0.1667, 0.1667, 0.4263], ["N", 0.3333, 0.5, 0.4263], ["N", 0.5, 0.8333, 0.4263], ["N", 0.5, 0.3333, 0.4263], ["N", 0.6667, 0.6667, 0.4263], ["N", 0.8333, 1.0, 0.4263], ["N", 0.6667, 0.1667, 0.4263], ["N", 0.8333, 0.5, 0.4263], ["N", 0.0, 0.8333, 0.4263], ["N", 1.0, 0.3333, 0.4263], ["Ga", 0.1667, 0.6667, 0.3887], ["Ga", 0.3333, 1.0, 0.3887], ["Ga", 0.1667, 0.1667, 0.3887], ["Ga", 0.3333, 0.5, 0.3887], ["Ga", 0.5, 0.8333, 0.3887], ["Ga", 0.5, 0.3333, 0.3887], ["Ga", 0.6667, 0.6667, 0.3887], ["Ga", 0.8333, 1.0, 0.3887], ["Ga", 0.6667, 0.1667, 0.3887], ["Ga", 0.8333, 0.5, 0.3887], ["Ga", 0.0, 0.8333, 0.3887], ["Ga", 1.0, 0.3333, 0.3887], ["N", 0.0, 0.5, 0.3765], ["N", 0.1667, 0.8333, 0.3765], ["N", 0.0, 0.0, 0.3765], ["N", 0.1667, 0.3333, 0.3765], ["N", 0.3333, 0.6667, 0.3765], ["N", 0.3333, 0.1667, 0.3765], ["N", 0.5, 0.5, 0.3765], ["N", 0.6667, 0.8333, 0.3765], ["N", 0.5, 0.0, 0.3765], ["N", 0.6667, 0.3333, 0.3765], ["N", 0.8333, 0.6667, 0.3765], ["N", 0.8333, 0.1667, 0.3765], ["Ga", 0.0, 0.5, 0.3389], ["Ga", 0.1667, 0.8333, 0.3389], ["Ga", 0.0, 0.0, 0.3389], ["Ga", 0.1667, 0.3333, 0.3389], ["Ga", 0.3333, 0.6667, 0.3389], ["Ga", 0.3333, 0.1667, 0.3389], ["Ga", 0.5, 0.5, 0.3389], ["Ga", 0.6667, 0.8333, 0.3389], ["Ga", 0.5, 0.0, 0.3389], ["Ga", 0.6667, 0.3333, 0.3389], ["Ga", 0.8333, 0.6667, 0.3389], ["Ga", 0.8333, 0.1667, 0.3389], ["N", 0.1667, 0.6667, 0.3266], ["N", 0.3333, 1.0, 0.3266], ["N", 0.1667, 0.1667, 0.3266], ["N", 0.3333, 0.5, 0.3266], ["N", 0.5, 0.8333, 0.3266], ["N", 0.5, 0.3333, 0.3266], ["N", 0.6667, 0.6667, 0.3266], ["N", 0.8333, 1.0, 0.3266], ["N", 0.6667, 0.1667, 0.3266], ["N", 0.8333, 0.5, 0.3266], ["N", 0.0, 0.8333, 0.3266], ["N", 1.0, 0.3333, 0.3266], ["H", 0.3333, 1.0, 0.3071], ["H", 0.1667, 0.1667, 0.3071], ["H", 0.3333, 0.5, 0.3071], ["H", 0.5, 0.8333, 0.3071], ["H", 0.6667, 0.6667, 0.3071], ["H", 0.6667, 0.1667, 0.3071], ["H", 0.8333, 0.5, 0.3071], ["H", 0.0, 0.8333, 0.3071], ["H", 1.0, 0.3333, 0.3071], ["Ga", 0.0038, 0.5006, 0.0004], ["Ga", 0.1733, 0.8285, 0.995], ["Ga", 0.0052, 0.0035, 1.0], ["Ga", 0.166, 0.3373, 0.0023], ["Ga", 0.3366, 0.6741, 0.9984], ["Ga", 0.3322, 0.169, 0.0066], ["Ga", 0.4981, 0.5058, 0.9994], ["Ga", 0.6763, 0.8388, 0.9993], ["Ga", 0.477, 0.977, 0.9989], ["Ga", 0.6676, 0.3305, 0.0044], ["Ga", 0.8367, 0.6709, 0.9984], ["Ga", 0.8319, 0.1668, 0.0002], ["N", 0.1662, 0.6645, 0.0122], ["N", 0.3281, 0.0028, 0.0131], ["N", 0.169, 0.1732, 0.0137], ["N", 0.3321, 0.5014, 0.013], ["N", 0.5082, 0.8313, 0.0125], ["N", 0.5028, 0.3381, 0.0114], ["N", 0.6696, 0.6678, 0.0115], ["N", 0.84, 0.0061, 0.0125], ["N", 0.6553, 0.1555, 0.0102], ["N", 0.8343, 0.4992, 0.0113], ["N", 0.0057, 0.8365, 0.0109], ["N", 0.9973, 0.3329, 0.014], ["Ga", 0.1674, 0.6671, 0.0492], ["Ga", 0.3317, 0.9976, 0.0503], ["Ga", 0.1649, 0.1672, 0.051], ["Ga", 0.333, 0.501, 0.0498], ["Ga", 0.5011, 0.8319, 0.0496], ["Ga", 0.5006, 0.3358, 0.0507], ["Ga", 0.6677, 0.6678, 0.0491], ["Ga", 0.8342, 0.0005, 0.0497], ["Ga", 0.6648, 0.1628, 0.0496], ["Ga", 0.8358, 0.5023, 0.0498], ["Ga", 0.002, 0.834, 0.0485], ["Ga", 0.9998, 0.3338, 0.0505], ["N", 0.0, 0.5, 0.0621], ["N", 0.1667, 0.8333, 0.0621], ["N", 0.0, 0.0, 0.0621], ["N", 0.1667, 0.3333, 0.0621], ["N", 0.3333, 0.6667, 0.0621], ["N", 0.3333, 0.1667, 0.0621], ["N", 0.5, 0.5, 0.0621], ["N", 0.6667, 0.8333, 0.0621], ["N", 0.5, 0.0, 0.0621], ["N", 0.6667, 0.3333, 0.0621], ["N", 0.8333, 0.6667, 0.0621], ["N", 0.8333, 0.1667, 0.0621], ["Ga", 0.0, 0.5, 0.0996], ["Ga", 0.1667, 0.8333, 0.0996], ["Ga", 0.0, 0.0, 0.0996], ["Ga", 0.1667, 0.3333, 0.0996], ["Ga", 0.3333, 0.6667, 0.0996], ["Ga", 0.3333, 0.1667, 0.0996], ["Ga", 0.5, 0.5, 0.0996], ["Ga", 0.6667, 0.8333, 0.0996], ["Ga", 0.5, 0.0, 0.0996], ["Ga", 0.6667, 0.3333, 0.0996], ["Ga", 0.8333, 0.6667, 0.0996], ["Ga", 0.8333, 0.1667, 0.0996], ["N", 0.1667, 0.6667, 0.1119], ["N", 0.3333, 1.0, 0.1119], ["N", 0.1667, 0.1667, 0.1119], ["N", 0.3333, 0.5, 0.1119], ["N", 0.5, 0.8333, 0.1119], ["N", 0.5, 0.3333, 0.1119], ["N", 0.6667, 0.6667, 0.1119], ["N", 0.8333, 1.0, 0.1119], ["N", 0.6667, 0.1667, 0.1119], ["N", 0.8333, 0.5, 0.1119], ["N", 0.0, 0.8333, 0.1119], ["N", 1.0, 0.3333, 0.1119], ["Ga", 0.1667, 0.6667, 0.1495], ["Ga", 0.3333, 1.0, 0.1495], ["Ga", 0.1667, 0.1667, 0.1495], ["Ga", 0.3333, 0.5, 0.1495], ["Ga", 0.5, 0.8333, 0.1495], ["Ga", 0.5, 0.3333, 0.1495], ["Ga", 0.6667, 0.6667, 0.1495], ["Ga", 0.8333, 1.0, 0.1495], ["Ga", 0.6667, 0.1667, 0.1495], ["Ga", 0.8333, 0.5, 0.1495], ["Ga", 0.0, 0.8333, 0.1495], ["Ga", 1.0, 0.3333, 0.1495], ["N", 0.0, 0.5, 0.1617], ["N", 0.1667, 0.8333, 0.1617], ["N", 0.0, 0.0, 0.1617], ["N", 0.1667, 0.3333, 0.1617], ["N", 0.3333, 0.6667, 0.1617], ["N", 0.3333, 0.1667, 0.1617], ["N", 0.5, 0.5, 0.1617], ["N", 0.6667, 0.8333, 0.1617], ["N", 0.5, 0.0, 0.1617], ["N", 0.6667, 0.3333, 0.1617], ["N", 0.8333, 0.6667, 0.1617], ["N", 0.8333, 0.1667, 0.1617], ["Ga", 0.0, 0.5, 0.1993], ["Ga", 0.1667, 0.8333, 0.1993], ["Ga", 0.0, 0.0, 0.1993], ["Ga", 0.1667, 0.3333, 0.1993], ["Ga", 0.3333, 0.6667, 0.1993], ["Ga", 0.3333, 0.1667, 0.1993], ["Ga", 0.5, 0.5, 0.1993], ["Ga", 0.6667, 0.8333, 0.1993], ["Ga", 0.5, 0.0, 0.1993], ["Ga", 0.6667, 0.3333, 0.1993], ["Ga", 0.8333, 0.6667, 0.1993], ["Ga", 0.8333, 0.1667, 0.1993], ["N", 0.1667, 0.6667, 0.2116], ["N", 0.3333, 1.0, 0.2116], ["N", 0.1667, 0.1667, 0.2116], ["N", 0.3333, 0.5, 0.2116], ["N", 0.5, 0.8333, 0.2116], ["N", 0.5, 0.3333, 0.2116], ["N", 0.6667, 0.6667, 0.2116], ["N", 0.8333, 1.0, 0.2116], ["N", 0.6667, 0.1667, 0.2116], ["N", 0.8333, 0.5, 0.2116], ["N", 0.0, 0.8333, 0.2116], ["N", 1.0, 0.3333, 0.2116], ["H", 0.3333, 1.0, 0.2311], ["H", 0.1667, 0.1667, 0.2311], ["H", 0.3333, 0.5, 0.2311], ["H", 0.5, 0.8333, 0.2311], ["H", 0.6667, 0.6667, 0.2311], ["H", 0.6667, 0.1667, 0.2311], ["H", 0.8333, 0.5, 0.2311], ["H", 0.0, 0.8333, 0.2311], ["H", 1.0, 0.3333, 0.2311], ["O", 0.4934, 0.9166, 0.8516], ["O", 0.418, 0.6862, 0.8365], ["O", 0.9123, 0.2245, 0.8535], ["O", 0.3667, 0.201, 0.5711], ["B", 0.2954, 0.1125, 0.6714], ["B", 0.0119, 0.9334, 0.8761], ["B", 0.0598, 0.9944, 0.645], ["O", 0.4935, 0.8182, 0.6999], ["O", 0.7832, 0.9642, 0.6851], ["O", 0.4525, 0.6952, 0.76], ["B", 0.772, 0.3009, 0.5819], ["B", 0.284, 0.7027, 0.8991], ["O", 0.2336, 0.1136, 0.7815], ["B", 0.9595, 0.7221, 0.9505], ["O", 0.9735, 0.0399, 0.7136], ["O", 0.3863, 0.2152, 0.6542], ["Mg", 0.1805, 0.432, 0.6868], ["O", 0.0643, 0.5415, 0.7935], ["B", 0.1799, 0.4182, 0.6238], ["B", 0.9522, 0.0325, 0.9156], ["O", 0.5422, 0.9225, 0.6575], ["O", 0.6093, 0.0592, 0.6959], ["B", 0.2674, 0.0151, 0.7723], ["Mg", 0.9882, 0.8881, 0.6939], ["B", 0.0599, 0.1609, 0.9539], ["O", 0.1385, 0.8884, 0.7114], ["O", 0.5969, 0.0839, 0.7422], ["B", 0.9555, 0.3647, 0.8541], ["O", 0.0235, 0.1574, 0.9294], ["O", 0.4106, 0.0673, 0.7676], ["O", 0.6017, 0.8994, 0.9321], ["O", 0.4636, 0.4849, 0.5753], ["O", 0.0852, 0.7523, 0.9623], ["O", 0.4726, 0.4999, 0.965], ["O", 0.8516, 0.7574, 0.7557], ["B", 0.6469, 0.7016, 0.6158], ["O", 0.9294, 0.9227, 0.6574], ["O", 0.9647, 0.753, 0.925], ["O", 0.8496, 0.3898, 0.6012], ["O", 0.8241, 0.9327, 0.9235], ["O", 0.324, 0.6092, 0.7207], ["Mg", 0.3986, 0.5388, 0.6469], ["B", 0.457, 0.0393, 0.7456], ["B", 0.4061, 0.6762, 0.6997], ["B", 0.4177, 0.774, 0.8543], ["O", 0.7859, 0.0767, 0.7242], ["O", 0.0183, 0.0244, 0.8947], ["B", 0.5881, 0.7241, 0.758], ["O", 0.9573, 0.7936, 0.8804], ["B", 0.4145, 0.163, 0.6331], ["B", 0.1027, 0.1706, 0.7201], ["O", 0.0671, 0.4156, 0.6132], ["O", 0.3107, 0.9671, 0.8375], ["B", 0.9929, 0.3357, 0.9638], ["O", 0.4262, 0.0365, 0.588], ["O", 0.7656, 0.9749, 0.64], ["O", 0.0688, 0.9864, 0.8531], ["B", 0.7742, 0.731, 0.7329], ["B", 0.3718, 0.9535, 0.6102], ["B", 0.6589, 0.0719, 0.7207], ["O", 0.9375, 0.8045, 0.602], ["B", 0.2907, 0.6158, 0.8237], ["B", 0.3313, 0.619, 0.7469], ["O", 0.8137, 0.2158, 0.5717], ["O", 0.7122, 0.6187, 0.612], ["O", 0.2051, 0.5462, 0.7589], ["O", 0.6753, 0.7942, 0.5955], ["B", 0.8236, 0.687, 0.5943], ["O", 0.297, 0.181, 0.8458], ["Mg", 0.6043, 0.4385, 0.592], ["B", 0.4297, 0.5826, 0.9538], ["B", 0.628, 0.8884, 0.5921], ["O", 0.5863, 0.9379, 0.6124], ["O", 0.3435, 0.7208, 0.8768], ["O", 0.1453, 0.6235, 0.9062], ["O", 0.9085, 0.9536, 0.7814], ["O", 0.1574, 0.0256, 0.6638], ["B", 0.4444, 0.0025, 0.8463], ["O", 0.2996, 0.8139, 0.6084], ["O", 0.375, 0.0241, 0.6323], ["O", 0.194, 0.4022, 0.6486], ["O", 0.1836, 0.6279, 0.8336], ["O", 0.0424, 0.5028, 0.5727], ["O", 0.8601, 0.2305, 0.9665], ["O", 0.6597, 0.3147, 0.5725], ["B", 0.5521, 0.9318, 0.6842], ["B", 0.1537, 0.1551, 0.7685], ["B", 0.6271, 0.9404, 0.6377], ["O", 0.8366, 0.7334, 0.8019], ["B", 0.2637, 0.7679, 0.5828], ["O", 0.0602, 0.0558, 0.9666], ["O", 0.6702, 0.7706, 0.7789], ["B", 0.0106, 0.9463, 0.5977], ["O", 0.0361, 0.4743, 0.6951], ["B", 0.0131, 0.5306, 0.7141], ["O", 0.5007, 0.1456, 0.851], ["O", 0.0369, 0.4749, 0.9653], ["B", 0.3635, 0.1081, 0.844], ["O", 0.1747, 0.8048, 0.5719], ["O", 0.9214, 0.5776, 0.8939], ["O", 0.8921, 0.0979, 0.8145], ["O", 0.3103, 0.4583, 0.6103], ["O", 0.7955, 0.6154, 0.5721], ["B", 0.9646, 0.1747, 0.835], ["O", 0.5697, 0.6839, 0.6356], ["O", 0.083, 0.0234, 0.6197], ["O", 0.638, 0.7061, 0.7347], ["O", 0.8385, 0.7378, 0.711], ["O", 0.9896, 0.6571, 0.8233], ["B", 0.1543, 0.1248, 0.8455], ["O", 0.4889, 0.6525, 0.9313], ["B", 0.4238, 0.1595, 0.5885], ["O", 0.1694, 0.884, 0.7684], ["O", 0.0071, 0.4315, 0.878], ["O", 0.3303, 0.6099, 0.9647], ["O", 0.2084, 0.3547, 0.5714], ["B", 0.946, 0.7092, 0.9002], ["O", 0.3417, 0.851, 0.976], ["B", 0.05, 0.5599, 0.8204], ["O", 0.7321, 0.8765, 0.9661], ["O", 0.3321, 0.7076, 0.5718], ["O", 0.1019, 0.2059, 0.8388], ["B", 0.9914, 0.4368, 0.5953], ["O", 0.0156, 0.0085, 0.5754], ["O", 0.3635, 0.7706, 0.921], ["B", 0.9168, 0.6962, 0.8114], ["O", 0.3756, 0.5918, 0.6795], ["O", 0.6255, 0.9267, 0.5673], ["B", 0.8237, 0.9548, 0.661], ["B", 0.8478, 0.0296, 0.708], ["O", 0.281, 0.5492, 0.8013], ["O", 0.9538, 0.43, 0.8329], ["O", 0.3657, 0.9639, 0.7265], ["B", 0.488, 0.7759, 0.9275], ["O", 0.1506, 0.2658, 0.7023], ["O", 0.8383, 0.6662, 0.9638], ["B", 0.7226, 0.9033, 0.9413], ["B", 0.9523, 0.0769, 0.7928], ["B", 0.2754, 0.9786, 0.7111], ["O", 0.1008, 0.2951, 0.9661], ["Mg", 0.2096, 0.6844, 0.9481], ["B", 0.3254, 0.4324, 0.5846], ["O", 0.9883, 0.5882, 0.7323], ["O", 0.1651, 0.1664, 0.7423], ["Mg", 0.0324, 0.7721, 0.7431], ["O", 0.0681, 0.1898, 0.7821], ["B", 0.1796, 0.5425, 0.7847], ["B", 0.8131, 0.8075, 0.779], ["O", 0.4719, 0.2452, 0.6112], ["O", 0.339, 0.0934, 0.6939], ["B", 0.0208, 0.5411, 0.8909]]}, "definitions": "The barrier for holes is the channel's valence edge less the insulator's, and that for electrons is the insulator's conduction edge less the channel's. By our own rule, the glass's valence edge passes over one filled level for every 20 anions, which in oxides usually puts it 0.2 to 0.7 eV under the highest, and with nitrogen can put it further. Its conduction edge passes over up to as many empty levels that are spread over fewer than ten atoms.", "run_times": ["r²SCAN and HSE06 on the channel's crystal (4 atoms): 11 s on 16 vCPUs (Intel Xeon).", "melt, quench and vibrations of the glass with PET-MAD, 6 runs (130 atoms): 1,581 to 2,892 s each on 4 vCPUs (AMD EPYC, Intel Xeon).", "r²SCAN relaxation of the glass in the DFT code, 6 runs (130 atoms): 589 to 1,254 s each on 16 vCPUs (Intel Xeon).", "levels of the glass in the DFT code, once with HSE06 and twice with dielectric-dependent PBE0, 6 runs (130 atoms): 321 to 657 s each on 16 vCPUs (Intel Xeon).", "melt and quench of the insulator on the channel with PET-MAD, 10 runs (319 atoms): 983 to 3,381 s each on 16 vCPUs (AMD EPYC, Intel Xeon).", "r²SCAN relaxation of the stack in the DFT code, 10 runs (409 atoms): 457 to 1,528 s each on 16 vCPUs (Intel Xeon)."]}